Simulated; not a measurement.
{"formula": "Sr2YPaAs4", "space_group": "P2/m", "property": "band gap", "method": {"name": "HSE06, without phonons or spin–orbit coupling, but for the values that name the coupling", "program": "dft", "known_error": "In our three tests on gaps that end in an empty f level, HSE06 without spin–orbit coupling lay 0 to 1.1 eV above the measured optical gap."}, "notes": ["The change that spin–orbit coupling makes to the gap is from HSE06 made self-consistent with it.", "Coordinates of k are in the reciprocal axes of the conventional cell.", "The remaining notes are on the crystal's structure and ground state.", "Few compounds of Pa have been made, so a missing competing phase is likelier than usual."], "structure": {"cell": {"a": 7.286, "b": 4.257, "c": 7.494, "beta": 108.93}, "sites": [["Sr", "1a", 0, 0, 0], ["Sr", "1e", 0.5, 0.5, 0], ["Y", "1f", 0, 0.5, 0.5], ["Pa", "1g", 0.5, 0, 0.5], ["As", "2m", 0.2496, 0, 0.7203], ["As", "2n", 0.2673, 0.5, 0.2817]], "relaxed_in": "r²SCAN+rVV10", "starting_structure": "a calculated one from the Alexandria database"}, "values": {"band_gap_eV": 0.74, "gap_type": "indirect, but nearly direct", "valence_top_at": "zone-boundary point k = (0.5, 0, −0.5)", "conduction_bottom_at": "Γ", "least_direct_gap_eV": 0.75, "least_direct_gap_at": "Γ", "band_gap_with_spin_orbit_eV": 0.67, "gap_type_with_spin_orbit": "direct, or nearly so", "least_direct_gap_with_spin_orbit_eV": 0.67}, "ground_state": {"method": "r²SCAN+rVV10", "program": "dft", "energy_above_hull_meV_per_atom": 8, "band_gap_eV": 0.58, "band_gap_with_spin_orbit_eV": 0.55, "magnetic_order": "none"}, "notes_on_the_results": {"notes": ["The coupling changes the ground state's gap by at most a third, and on average narrows its direct gaps by under a third of the least one, so the bands are taken not to be inverted by it."]}, "run_times": {"this_property": ["HSE06 single point with band energies, 2 runs (8 atoms): 89 s (45 k-points, bands at 9 k-points) and 3.5 min (80 k-points, bands at 6 k-points) on 16 vCPUs.", "HSE06+SOC single point with band energies (8 atoms, 45 k-points, bands at 1 k-point): 11 min on 16 vCPUs (Intel Xeon).", "Together these used 4.2 vCPU-hours."]}}